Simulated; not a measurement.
{"formula": "C5H9N2O8Tb", "space_group": "C222_1", "property": "electric field gradients and quadrupole couplings", "method": {"name": "r²SCAN+rVV10", "program": "our DFT code", "known_error": "In our tests on 74 crystals, 83 quadrupole couplings of various elements lay typically 10% from the measured ones, and within 25% four times in five, though small ones can be far off."}, "notes": ["The gradients are for atoms at rest. Vzz is the tensor's principal value of largest size. A coupling is the size of eQVzz/h, for the isotope's tabulated quadrupole moment Q (Stone, IAEA, INDC(NDS)-0833, 2021). A site's number counts its element's sites in the structure's order.", "Our tests had no ²H, and no ¹⁴N in a molecule. Where water or a CH₃, NH₃ or NH₄ group turns, a measured coupling is an average, and can be far smaller.", "Any hyperfine field from the 4f moments of Tb is left out.", "The remaining notes are on the crystal's structure and ground state.", "Tb is calculated as trivalent, with its 4f electrons held in the core, so their moment and levels are left out. Its PAW file is pslibrary's, regenerated with an added f projector that was set by agreement with VASP.", "Tb's filled 4f level can really lie above the anions' bands, and narrow the gap greatly.", "The gap in r²SCAN+rVV10 is usually too narrow, unless a real 4f level lies inside it."], "structure": {"cell": {"a": 6.628, "b": 18.475, "c": 8.387}, "sites": [["N", "8c", 0.1399, 0.0603, 0.3333], ["H", "4a", 0.2571, 0, 0], ["H", "4b", 0, 0.1521, 0.25], ["H", "4b", 0, 0.8137, 0.25], ["H", "8c", 0.1583, 0.0055, 0.3276], ["H", "8c", 0.1915, 0.2104, 0.0482], ["H", "8c", 0.2365, 0.091, 0.3996], ["Tb", "4b", 0, 0.3568, 0.25], ["C", "4a", 0.4237, 0, 0], ["C", "4b", 0, 0.0932, 0.25], ["C", "4b", 0, 0.8733, 0.25], ["C", "8c", 0.2282, 0.2567, 0.97], ["O", "8c", 0.0142, 0.4495, 0.0692], ["O", "8c", 0.1649, 0.095, 0.7742], ["O", "8c", 0.1751, 0.3185, 0.0158], ["O", "8c", 0.1796, 0.2557, 0.3423]], "relaxed_in": "r²SCAN+rVV10", "starting_structure": "a measured one from the Crystallography Open Database"}, "values": {"sites": {"N": {"Vzz_1e21_V_per_m2": -5.07, "asymmetry": 0.48, "Vzz_axis": "at 89° to the line to its nearest atom, an H", "isotope": "14N", "quadrupole_coupling_size_MHz": 2.51, "highest_NQR_line_MHz": 2.18}, "H1": {"Vzz_1e21_V_per_m2": 2.52, "asymmetry": 0.02, "isotope": "2H", "quadrupole_coupling_size_MHz": 0.174, "highest_NQR_line_MHz": 0.131}, "H2": {"Vzz_1e21_V_per_m2": 2.5, "asymmetry": 0.03, "isotope": "2H", "quadrupole_coupling_size_MHz": 0.173, "highest_NQR_line_MHz": 0.131}, "H3": {"Vzz_1e21_V_per_m2": 2.53, "asymmetry": 0.02, "isotope": "2H", "quadrupole_coupling_size_MHz": 0.175, "highest_NQR_line_MHz": 0.132}, "H4": {"Vzz_1e21_V_per_m2": 3.15, "asymmetry": 0.14, "isotope": "2H", "quadrupole_coupling_size_MHz": 0.217, "highest_NQR_line_MHz": 0.171}, "H5": {"Vzz_1e21_V_per_m2": 2.52, "asymmetry": 0.04, "isotope": "2H", "quadrupole_coupling_size_MHz": 0.174, "highest_NQR_line_MHz": 0.132}, "H6": {"Vzz_1e21_V_per_m2": 3.13, "asymmetry": 0.14, "isotope": "2H", "quadrupole_coupling_size_MHz": 0.216, "highest_NQR_line_MHz": 0.17}, "Tb": {"Vzz_1e21_V_per_m2": null}, "C1": {"Vzz_1e21_V_per_m2": 4.28, "asymmetry": 0.45}, "C2": {"Vzz_1e21_V_per_m2": 4.31, "asymmetry": 0.61}, "C3": {"Vzz_1e21_V_per_m2": 4.3, "asymmetry": 0.44}, "C4": {"Vzz_1e21_V_per_m2": 4.15, "asymmetry": 0.4}, "O1": {"Vzz_1e21_V_per_m2": -13.2, "asymmetry": 0.48, "isotope": "17O", "quadrupole_coupling_size_MHz": 8.15, "highest_NQR_line_MHz": 2.35}, "O2": {"Vzz_1e21_V_per_m2": -11.8, "asymmetry": 0.54, "isotope": "17O", "quadrupole_coupling_size_MHz": 7.33, "highest_NQR_line_MHz": 2.09}, "O3": {"Vzz_1e21_V_per_m2": -12.1, "asymmetry": 0.53, "isotope": "17O", "quadrupole_coupling_size_MHz": 7.46, "highest_NQR_line_MHz": 2.13}, "O4": {"Vzz_1e21_V_per_m2": -12.3, "asymmetry": 0.56, "isotope": "17O", "quadrupole_coupling_size_MHz": 7.62, "highest_NQR_line_MHz": 2.17}}}, "ground_state": {"method": "r²SCAN+rVV10", "program": "our DFT code", "energy_above_hull_meV_per_atom": 127, "magnetic_order_without_4f_moments": "none"}, "notes_on_the_results": {"notes": ["In 10²¹ V/m², Vzz comes out as +9.11 (asymmetry 0.66) at Tb. That isn't given as a value, since the 4f electrons are frozen as a round shell, which leaves out their own gradient.", "By Löwdin's projections, N's p orbital along the axis of Vzz holds 1.57 electrons, and the two across it 1.30 each on average. These counts move charge from anions to cations, so they compare only between sites with like neighbours, and to about 0.03 electron. In our tests such counts followed large changes of a gradient, but not always those of about 10%."]}, "run_times": {"this_property": ["Our DFT code, r²SCAN+rVV10 single point with electric field gradients (50 atoms, 72 k-points): 25 s on 16 vCPUs (AMD EPYC).", "Our DFT code, r²SCAN+rVV10 single point (50 atoms, 72 k-points): 49 s on 16 vCPUs (AMD EPYC).", "Together these used 20 vCPU-minutes."]}}